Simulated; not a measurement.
{"formula": "Mg5Pd3", "space_group": "I4/mcm", "property": "plasma frequency and Fermi velocity", "method": {"name": "r²SCAN", "program": "The DFT code and BoltzTraP2 26.3.1", "known_error": "In our tests on 28 metals, its plasma frequencies missed the measured ones by 13% in the median and were mostly too high, most of all in the magnets Fe and FeSn, at 1.7 and 2.6 times the measured."}, "notes": ["BoltzTraP2 interpolated the bands from 9847 irreducible k-points. The sums over the Fermi surface are at 300 K, without spin–orbit coupling. The plasma frequency is Drude's, unscreened. All electrons are taken to have one mean free path λ, which isn't calculated. Correlations that make electrons heavier are left out."], "structure": {"cell": {"a": 10.264, "c": 5.349}, "sites": [["Mg", "4b", 0, 0.5, 0.25], ["Mg", "16k", 0.0771, 0.2172, 0], ["Pd", "4a", 0, 0, 0.25], ["Pd", "8h", 0.1647, 0.6647, 0]], "relaxed_in": "r²SCAN", "starting_structure": "a calculated one from the Alexandria database"}, "values": {"plasma_frequency_eV": 5.75, "rms_fermi_velocity_1e5_m_per_s": 8.03, "resistivity_times_mean_free_path_1e-16_ohm_m2": 12.7, "lowest_plasma_frequency_eV": 5.56, "highest_plasma_frequency_eV": 5.84, "resistivity_times_mean_free_path_along_best_axis_1e-16_ohm_m2": 12.4, "resistivity_times_mean_free_path_along_worst_axis_1e-16_ohm_m2": 13.4}, "ground_state": {"method": "r²SCAN", "program": "dft", "energy_above_hull_meV_per_atom": 43, "magnetic_order": "none"}, "notes_on_the_results": {"notes": ["The plasma frequency is 5.84 eV in the ab plane and 5.56 along c, with a root mean square of 5.75. On their own k-mesh, these sums have 0.35 states per eV and atom at the Fermi level.", "The resistivity times λ is 12.4 × 10⁻¹⁶ Ω m² in the ab plane and 13.4 along c, with a harmonic mean of 12.7."]}, "run_times": {"this_property": ["r²SCAN single point with band energies, 27 runs (16 atoms, 160 k-points): from 10 s (bands at 42 k-points) to 2.2 min (bands at 895 k-points) on 16 vCPUs, summing to 18 min.", "BoltzTraP2, band interpolation and Boltzmann transport, 5 runs (16 atoms, 8 bands): from 8 s (42 irreducible k-points) to 24 s (1,292 irreducible k-points) on 4 vCPUs (AMD EPYC), summing to 76 s.", "BoltzTraP2, band interpolation and Boltzmann transport, 2 runs (16 atoms, 8 bands): 54 s (3,531 irreducible k-points) and 9.2 min (9,847 irreducible k-points) on 32 vCPUs (Intel Xeon).", "Together these used 10 vCPU-hours."]}}